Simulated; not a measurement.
{"formula": "Y2CoB10", "space_group": "Pbam", "property": "electric field gradients and quadrupole couplings", "method": {"name": "r²SCAN", "program": "dft", "known_error": "In our tests on 74 crystals, 83 quadrupole couplings of various elements lay typically 10% from the measured ones, and within 25% four times in five, though small ones can be far off."}, "notes": ["The gradients are for atoms at rest. Vzz is the tensor's principal value of largest size. A coupling is the size of eQVzz/h, for the isotope's tabulated quadrupole moment Q (Stone, IAEA, INDC(NDS)-0833, 2021). A site's number counts its element's sites in the structure's order."], "caution": "Some of these results are doubtful; see the notes after them.", "values": {"sites": {"Y": {"Vzz_1e21_V_per_m2": 2.3, "asymmetry": 0.21}, "Co": {"Vzz_1e21_V_per_m2": 5.06, "asymmetry": 0.3, "isotope": "59Co", "quadrupole_coupling_size_MHz": 51.4, "highest_NQR_line_MHz": 10.9}, "B1": {"Vzz_1e21_V_per_m2": -1.1, "asymmetry": 0.29, "Vzz_axis": "towards a neighbouring B", "isotope": "11B", "quadrupole_coupling_size_MHz": 1.08, "highest_NQR_line_MHz": 0.55}, "B2": {"Vzz_1e21_V_per_m2": -1.06, "asymmetry": 0.02, "Vzz_axis": "towards a neighbouring B", "isotope": "11B", "quadrupole_coupling_size_MHz": 1.04, "highest_NQR_line_MHz": 0.52}, "B3": {"Vzz_1e21_V_per_m2": -1.11, "asymmetry": 0.06, "Vzz_axis": "towards a neighbouring B", "isotope": "11B", "quadrupole_coupling_size_MHz": 1.09, "highest_NQR_line_MHz": 0.543}, "B4": {"Vzz_1e21_V_per_m2": -1.09, "asymmetry": 0.08, "Vzz_axis": "along c (towards a neighbouring B)", "isotope": "11B", "quadrupole_coupling_size_MHz": 1.07, "highest_NQR_line_MHz": 0.537}}}, "structure": {"cell": {"a": 5.533, "b": 11.05, "c": 4.138}, "sites": [["Y", "4g", 0.2001, 0.367, 0], ["Co", "2b", 0, 0, 0.5], ["B", "4h", 0.0286, 0.1857, 0.5], ["B", "4h", 0.1284, 0.5399, 0.5], ["B", "4h", 0.1595, 0.6981, 0.5], ["B", "8i", 0.1995, 0.1128, 0.2004]], "relaxed_in": "r²SCAN", "starting_structure": "a calculated one from the Alexandria database"}, "ground_state": {"method": "r²SCAN", "program": "dft", "energy_above_hull_meV_per_atom": 0, "magnetic_order": "none"}, "notes_on_the_results": {"notes": ["By Löwdin's projections, B1's p orbital along the axis of Vzz holds 0.93 electrons, and the two across it 0.84 each on average; B3's p orbital along the axis of Vzz holds 0.93 electrons, and the two across it 0.80 each on average; B4's p orbital along the axis of Vzz holds 0.92 electrons, and the two across it 0.83 each on average. These counts move charge from anions to cations, so they compare only between sites with like neighbours, and to about 0.03 electron. In our tests an imbalance of under 0.2 electron followed the gradient poorly.", "At Y and Co, a coarser mesh of k-points may change the gradient by up to a quarter, or by 0.04 × 10²¹ V/m² where it is small."]}, "run_times": {"this_property": ["r²SCAN single point with electric field gradients, 2 runs (26 atoms): 9 s (210 k-points) and 11 s (420 k-points) on 16 vCPUs (AMD EPYC).", "r²SCAN single point (26 atoms, 378 k-points): 27 s on 16 vCPUs (Intel Xeon).", "Together these used 13 vCPU-minutes."]}}